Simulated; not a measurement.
{"formula": "Ca3Ag9Al2", "space_group": "Immm", "property": "plasma frequency and Fermi velocity", "method": {"name": "r²SCAN", "program": "The DFT code and BoltzTraP2 26.3.1", "known_error": "In our tests on 28 metals, its plasma frequencies missed the measured ones by 13% in the median and were mostly too high, most of all in the magnets Fe and FeSn, at 1.7 and 2.6 times the measured."}, "notes": ["BoltzTraP2 interpolated the bands from 2236 irreducible k-points. The sums over the Fermi surface are at 300 K, without spin–orbit coupling. The plasma frequency is Drude's, unscreened. All electrons are taken to have one mean free path λ, which isn't calculated. Correlations that make electrons heavier are left out."], "values": {"plasma_frequency_eV": 4.54, "rms_fermi_velocity_1e5_m_per_s": 6.77, "resistivity_times_mean_free_path_1e-16_ohm_m2": 17.5, "lowest_plasma_frequency_eV": 3.78, "highest_plasma_frequency_eV": 5.69, "resistivity_times_mean_free_path_along_best_axis_1e-16_ohm_m2": 11.5, "resistivity_times_mean_free_path_along_worst_axis_1e-16_ohm_m2": 23.8}, "structure": {"cell": {"a": 4.526, "b": 9.977, "c": 13.025}, "sites": [["Ca", "2a", 0, 0, 0], ["Ca", "4i", 0, 0, 0.3044], ["Ag", "2d", 0.5, 0, 0.5], ["Ag", "8l", 0, 0.2789, 0.1208], ["Ag", "8l", 0, 0.3616, 0.3297], ["Al", "4h", 0, 0.21, 0.5]], "relaxed_in": "r²SCAN", "starting_structure": "a calculated one from the Alexandria database"}, "ground_state": {"method": "r²SCAN", "program": "dft", "energy_above_hull_meV_per_atom": 59, "magnetic_order": "none"}, "notes_on_the_results": {"notes": ["The plasma frequency is 5.69 eV along a, 3.89 along b and 3.78 along c, with a root mean square of 4.54. On their own k-mesh, these sums have 0.36 states per eV and atom at the Fermi level.", "The resistivity times λ is 11.5 × 10⁻¹⁶ Ω m² along a, 23.4 along b and 23.8 along c, with a harmonic mean of 17.5."]}, "run_times": {"this_property": ["r²SCAN single point with band energies, 13 runs (14 atoms, 160 k-points): from 20 s (bands at 54 k-points) to 81 s (bands at 559 k-points) on 16 vCPUs (Intel Xeon), summing to 10 min.", "BoltzTraP2, band interpolation and Boltzmann transport, 5 runs (14 atoms): from 5 s (8 bands, 54 irreducible k-points) to 30 s (9 bands, 2,236 irreducible k-points) on 4 vCPUs (Intel Xeon), summing to 58 s.", "Together these used 2.7 vCPU-hours."]}}